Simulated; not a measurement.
{"formula": "CaCoRuP2", "space_group": "I-4m2", "property": "optical response and colour of a metal", "method": {"name": "r²SCAN", "program": "dft", "known_error": "In our tests on 21 metals, its reflectance near 633 nm missed the measured one by 4 percentage points in the median, but by 19 to 28 in copper, TiN and AuAl₂, and in an earlier test by 38 in VN."}, "notes": ["The spectrum is that of independent particles, without local fields or spin–orbit coupling. The free electrons' damping isn't calculated, but taken as 0.1 eV. The transitions between bands are smeared by 0.1 eV, and their lifetimes, which would smooth peaks and dips, are left out.", "A reflectance is a flat surface's at normal incidence, and the colour is that of its mirror reflection in daylight. They and ε are means over polarisations. The film is free-standing and has that mean ε, and the sunlight is AM1.5G. The sphere is far smaller than the wavelength, and a value for a range is a mean over photon energy.", "The lowest plasmon is taken as the first energy at which ε₁ rises through zero with an ε₂ under 2, or under 5 if that zero is sharp. The strongest peak of energy loss can lie far higher. Over 8 eV ε₁ often grazes zero, so the plasmon can be many eV wide, and another zero could have counted. Its energy hasn't been tested against measurement.", "The remaining notes are on the crystal's structure and ground state.", "r²SCAN puts the magnetic metals Cr, Fe and Co too low in energy beside many of their compounds, so one that has been made can seem unstable, most of all where that element is among its competing phases."], "structure": {"cell": {"a": 3.828, "c": 10.902}, "sites": [["Ca", "2a", 0, 0, 0], ["Co", "2c", 0, 0.5, 0.25], ["Ru", "2d", 0, 0.5, 0.75], ["P", "4e", 0, 0, 0.36]], "relaxed_in": "r²SCAN", "starting_structure": "a calculated one from the Open Quantum Materials Database"}, "values": {"unscreened_plasma_energy_of_free_electrons_eV": 4.18, "least_unscreened_plasma_energy_over_polarisations_eV": 4.06, "polarisation_of_plasmon_and_onset": "none, as they are those of the mean ε", "lowest_plasmon_eV": 19.45, "interband_onset_eV": null, "reflectance_percent": {"450 nm": 46, "550 nm": 49, "633 nm": 46, "650 nm": 47}, "permittivity_at_633_nm": {"ε1": 3.5, "ε2": 14}, "interband_ε2": {"0.5 eV": 14, "0.75 eV": 21, "1 eV": 23, "1.25 eV": 21, "1.5 eV": 18, "2 eV": 14, "3 eV": 8.1, "5 eV": 7.6}, "colour_CIELAB": {"L*": 75, "a*": -3, "b*": 3, "C*": 4}, "sunlight_absorbed_by_an_opaque_piece_percent": 48, "daylight_through_a_10_nm_film_percent": 28, "width_of_hyperbolic_range_eV": 0.0, "absorption_of_a_small_sphere_in_water_um2_per_um3": {"400 to 700 nm": 20, "700 to 1350 nm": 6.9}, "mean_interband_ε2_from_800_to_2500_nm": 20}, "ground_state": {"method": "r²SCAN", "program": "dft", "energy_above_hull_meV_per_atom": 39, "magnetic_order": "none"}, "notes_on_the_results": {"notes": ["The free electrons' plasma energy is 4.18 eV (4.2 across c and 4.1 along c). The mean ε₁ first rises through zero at 0.92 eV, but with an ε₂ of 25 that is too damped to count as a plasmon. The lowest zero that is sharp, or has little loss, is the plasmon at 19.45 eV.", "Up to 8 eV, the mean ε₂ of the transitions between bands has local peaks of 23 at 1.0 eV and 10 at 4.2 eV. It is already over 1 at 0.3 eV, the lowest energy that is looked at, so no onset is given. A clear window, in which it stays under 1 just above the plasmon, is looked for only where the plasmon lies under 5 eV.", "At 633 nm, by axis, ε is 6.0 + 17i across c and −1.5 + 8.5i along c. Depending on the polarisation, it reflects 47% across c and 44% along c, a contrast of 3 points.", "Between 0.5 and 5 eV, a small sphere of it in water absorbs with its most prominent peak at 3.52 eV, where its cross-section for each volume is 33 μm² per μm³ and ε is −0.43 + 7.7i for the polarisation that absorbs most. By 5 eV that cross-section has risen further, to 54. The sphere's plasmon needs ε₁ near −3.5 and a small ε₂.", "From 6.01 eV to 8 eV, the highest that is looked at, ε₁ is negative for one polarisation and positive for another, and that is the widest of several such stretches. But to count as hyperbolic it has to be larger in size than ε₂ in both, and no such range is 0.05 eV wide. Within that stretch it comes nearest at 7.80 eV, where ε is 1.7 + 4.3i across c and −1.3 + 4.8i along c."]}, "run_times": {"this_property": ["r²SCAN single point with independent-particle optics (5 atoms, 800 k-points, 400-point k-mesh for the optics, 68 bands, k·p interpolation between the k-points): 49 s on 4 vCPUs (AMD EPYC)."]}}